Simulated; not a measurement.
{"formula": "Li2ZrGeS4", "space_group": "P2/m", "property": "relaxed structure and formation energy", "method": {"name": "r²SCAN", "program": "dft", "known_error": "On compounds other than oxides and halides in our tests, it missed measured formation enthalpies by 0.06 eV per atom and volumes by 1.6% on average. Its competing phases and elements may have used any of our builds. Put on one zero, their energies agreed within 0.13 meV per atom in nine of ten, but about one magnetic run in fifty ended in another state."}, "notes": ["A learned potential took the relaxation's first steps, and DFT finished it. No distortion of lower symmetry was looked for, except any that an order of spins or orbitals brings, so the crystal may be unstable against one.", "The hull is built from a list of measured and predicted phases of these elements, in the same method. Most of those were relaxed by a learned potential and then loosely by DFT, which in a few left the potential's cell as it was.", "In our tests the cohesive energies of 22 transition metals missed by 0.4 eV per atom on average, and a compound carries its elements' errors in proportion.", "A label such as Li1 counts that element's sites, in the structure's order.", "Our list of phases has no other structure of this formula, so none was compared."], "caution": "Some of these results are doubtful; see the notes after them.", "values": {"formation_energy_eV_per_atom": -1.314, "energy_above_hull_meV_per_atom": 60, "cohesive_energy_eV_per_atom": 4.38, "band_gap_eV": 0.11, "gap_is_direct": false, "least_direct_gap_eV": 0.29, "density_g_per_cm3": 3.43, "volume_Å3_per_atom": 18.5, "magnetic_order": "none", "dimensions_of_bonding": 3, "is_polar": false, "nearest_neighbours_Å": {"Zr–S": 2.55, "Ge–S": 2.63, "Li–S": 2.65}, "neighbours": {"Li1": "6 S at 2.65 Å [LiS₆ octahedron]", "Li2": "6 S (4 at 2.70 and 2 at 2.73 Å) [LiS₆ octahedron]", "Zr": "6 S (2 at 2.55 and 4 at 2.60 Å) [ZrS₆ octahedron]", "Ge": "6 S (2 at 2.63 and 4 at 2.65 Å) [GeS₆ octahedron, angles 85 to 95°]", "S1": "2 Zr at 2.60 Å, 1 Ge at 2.63 Å and 3 Li (1 at 2.65 and 2 at 2.70 Å)", "S2": "1 Zr at 2.55 Å, 3 Li (2 at 2.65 and 1 at 2.73 Å) and 2 Ge at 2.65 Å"}, "shortest_distances_of_other_pairs_Å": {"Li–Zr": 3.69, "Li–Ge": 3.69, "Li–Li": 3.74, "Zr–Zr": 3.74, "Ge–Ge": 3.74, "Zr–Ge": 3.78}, "lowest_mixture_of_other_formulas": [{"formula": "Li2ZrS3", "space_group": "C2/m", "share_of_atoms": 0.75, "formation_energy_eV_per_atom": -1.732, "structure_is_by_analogy": true}, {"formula": "GeS2", "space_group": "P2_1/c", "share_of_atoms": 0.188, "formation_energy_eV_per_atom": -0.402, "structure_is_from": "the Materials Project"}, {"formula": "Ge", "share_of_atoms": 0.062}], "energy_above_that_mixture_meV_per_atom": 60}, "structure": {"cell": {"a": 6.373, "b": 3.736, "c": 6.581, "beta": 109.19}, "sites": [["Li", "1a", 0, 0, 0], ["Li", "1f", 0, 0.5, 0.5], ["Zr", "1e", 0.5, 0.5, 0], ["Ge", "1g", 0.5, 0, 0.5], ["S", "2m", 0.2606, 0, 0.7589], ["S", "2n", 0.2591, 0.5, 0.2415]], "relaxed_in": "r²SCAN", "before_relaxation": {"source": "a calculated one from the Alexandria database", "space_group": "P2/m", "cell": {"a": 6.39, "b": 3.744, "c": 6.606, "beta": 109.23}, "sites": [["Li", "1a", 0, 0, 0], ["Li", "1f", 0, 0.5, 0.5], ["Zr", "1e", 0.5, 0.5, 0], ["Ge", "1g", 0.5, 0, 0.5], ["S", "2m", 0.2593, 0, 0.7579], ["S", "2n", 0.2576, 0.5, 0.2411]]}}, "notes_on_the_results": {"notes": ["With a gap as narrow as this crystal's, r²SCAN can put the wrong valley lowest, as it does in Ge.", "Through its 6 S, Li1 shares edges with 6 Li, 4 Zr and 2 Ge, and corners with 6 Ge. Through its 6 S, Li2 shares edges with 6 Li, 2 Zr and 4 Ge, and corners with 6 Zr. Through its 6 S, Zr shares edges with 6 Li, 2 Zr and 4 Ge, and corners with 6 Li. Through its 6 S, Ge shares edges with 6 Li, 4 Zr and 2 Ge, and corners with 6 Li.", "The formation energy is relative to bcc Li, ω-Zr (lower in r²SCAN than its usual form), diamond Ge and orthorhombic S₈.", "No moments survive from a start with parallel spins.", "The band gap is indirect, from the zone-boundary point k = (0, 0.5, 0) to Γ. The least direct gap lies at the zone-boundary point k = (0.5, 0, −0.5). Here k is in the reciprocal axes of the conventional cell.", "In r²SCAN, a gap as narrow as this crystal's is often half the real one, or less."]}, "run_times": {"relaxation_and_ground_state": ["The learned potential PET-MAD, first guess at the structure, which DFT may not use (8 atoms): 13 s on 4 vCPUs (AMD EPYC).", "r²SCAN single point, 5 runs (8 atoms): from 6 s (80 k-points, light settings) to 18 s (54 k-points, spin-polarised) on 4 vCPUs (Intel Xeon), summing to 58 s.", "r²SCAN relaxation (8 atoms, 120 k-points, 6 steps): 17 s on 4 vCPUs (Intel Xeon).", "r²SCAN single point with band energies (8 atoms, 144 k-points, bands at 253 k-points): 7 s on 16 vCPUs (Intel Xeon).", "r²SCAN single point with band energies (8 atoms, 144 k-points, bands at 70 k-points): 13 s on 4 vCPUs (Intel Xeon).", "Together these used 8.6 vCPU-minutes."]}}